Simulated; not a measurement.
{"formula": "MnIr3", "space_group": "Pmm2", "property": "plasma frequency and Fermi velocity", "method": {"name": "r²SCAN", "program": "The DFT code and BoltzTraP2 26.3.1", "known_error": "In our tests on 28 metals, its plasma frequencies missed the measured ones by 13% in the median and were mostly too high, most of all in the magnets Fe and FeSn, at 1.7 and 2.6 times the measured."}, "notes": ["BoltzTraP2 interpolated the bands from 2068 irreducible k-points. The sums over the Fermi surface are at 300 K, without spin–orbit coupling. The plasma frequency is Drude's, unscreened. All electrons are taken to have one mean free path λ, which isn't calculated. Correlations that make electrons heavier are left out.", "These are the figures of the magnetic order that is given, and can change much with that order.", "The remaining notes are on the crystal's structure and ground state.", "r²SCAN can give a metal moments that are too large, or that the real one lacks, and can choose the wrong order."], "caution": "The crystal's structure or ground state is in some doubt; see the notes after the results.", "structure": {"cell": {"a": 2.736, "b": 4.353, "c": 4.702}, "sites": [["Mn", "1a", 0, 0, 0], ["Ir", "1b", 0, 0.5, 0.3401], ["Ir", "1c", 0.5, 0, 0.5007], ["Ir", "1d", 0.5, 0.5, 0.8417]], "relaxed_in": "r²SCAN", "starting_structure": "a calculated one from the Alexandria database"}, "values": {"plasma_frequency_eV": 4.6, "rms_fermi_velocity_1e5_m_per_s": 4.21, "resistivity_times_mean_free_path_1e-16_ohm_m2": 10.9, "lowest_plasma_frequency_eV": 3.5, "highest_plasma_frequency_eV": 5.94, "resistivity_times_mean_free_path_along_best_axis_1e-16_ohm_m2": 7.18, "resistivity_times_mean_free_path_along_worst_axis_1e-16_ohm_m2": 15.2}, "ground_state": {"method": "r²SCAN", "program": "dft", "energy_above_hull_meV_per_atom": 37, "magnetic_order": "antiferromagnetic"}, "notes_on_the_results": {"notes": ["The plasma frequency is 5.94 eV along a, 3.99 along c and 3.50 along b, with a root mean square of 4.60. On their own k-mesh, these sums have 0.64 states per eV and atom at the Fermi level.", "The resistivity times λ is 7.18 × 10⁻¹⁶ Ω m² along a, 14.3 along b and 15.2 along c, with a harmonic mean of 10.9.", "The remaining notes are on the crystal's structure and ground state.", "Another structure of this formula, one built by analogy with a form of FeIr₃, in space group I4/mmm, lies 21 meV per atom below the crystal."]}, "run_times": {"this_property": ["r²SCAN single point with band energies, 10 runs (8 atoms, 784 k-points, spin-polarised): from 32 s (bands at 320 k-points) to 1.7 min (bands at 689 k-points) on 16 vCPUs, summing to 9.6 min.", "BoltzTraP2, band interpolation and Boltzmann transport, 4 runs (8 atoms, 12 bands): from 6 s (128 irreducible k-points) to 43 s (2,068 irreducible k-points) on 4 vCPUs (AMD EPYC), summing to 74 s.", "Together these used 2.6 vCPU-hours."]}}